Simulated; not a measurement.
{"fragment": "H2", "formula": "H2", "covered_by": "H*, 24 in the cell, or 15.7 a nm²", "face": "TaSi₂(10-12)", "about": "Part of a network of reactions for the thermal atomic layer deposition of TaSi2 on itself. The slab was cut from the crystal at rev-vdW-DF2's lattice (a = 4.800, c = 6.586 Å), and is 7.6 Å thick, with its lowest 52% of atoms held and Si outermost. In rev-vdW-DF2 it had the lowest surface energy of 24 endings of 6 low-index faces that aren't polar, each in its smallest cell, at chemical potentials midway between those of the film's equilibria with its two neighbouring solids. In rev-vdW-DF2's tests of this slab with Cl, CO and an adatom, a finer k-mesh than the energies' moved an energy of adsorption by up to 0.009 eV (0.6%), a wider cell (where the site was the same) by 0.01 eV (0.7%), and more held layers by 0.06 eV (3.8%), where the percentages are of those energies' mean size.", "method": "Plane-wave PAW DFT in our DFT code. rev-vdW-DF2 made the structures and vibrations, from starts that learned potentials proposed, and r²SCAN+rVV10, optB88-vdW and RPBE are single points on those structures. optB88-vdW is close kin to rev-vdW-DF2, so their agreement shows little. RPBE has no dispersion, so it binds large fragments too weakly, to the slab and to each other. A star marks what is adsorbed. Energies are electronic, with no zero-point energy unless they say so. PET-MAD ran with D3 dispersion. The slab is Ta27Si60, with its lowest 45 atoms held, in a cell of 1.53 nm² by 25 Å, with a dipole correction. Its k-mesh is 2×2 shifted for structures and 3×3 shifted for energies, which are extrapolated from a Gaussian smearing of 0.2 eV. Each energy had a search for lower electronic states. rev-vdW-DF2's also tested for a magnet, and the other methods have spin only where it found one. In a bond or a structure the slab's atoms are marked (s) and the layer's (l), and z is from the slab's highest atom under the layer alone. Atoms count as bonded within 1.22 times the sum of their covalent radii plus 0.1 Å, and hollows of different stacking aren't told apart. Wavenumbers are with the slab held still, so by the reduced mass the stretch of a bond to one of its atoms is too low, by up to about half where that atom is much the lighter. The layer is held still too, so the stretch of a heavy atom's bond to one of its light atoms can be several times too low. The layer's copies are spectators, and whatever the equation names is added to them. Every structure has that same count, which stay whole on the slab but are arranged anew, and its energy is taken against the layer alone, as its own search arranged it, which needn't be the lowest way. What is added can squeeze the spectators into the rest of a small cell, which can cost more than on a wide face at this coverage. Only a metal atom that is added, bare or in a complex, may bond to spectators, and not if one of its ligands is their like. Any other bond to one counts as another species, and so as another step. Whether such a layer would form, or last at a process's temperature, isn't tested here.", "the_layer_alone_in_rev-vdW-DF2": {"copies_by_their_bonds": {"H to 1 Si and 1 Ta": 15, "H to 1 Si": 8, "H to 2 Ta": 1}, "it_rebuilds_the_face": "It moves atoms of the slab by up to about 1.0 Å."}, "known_errors": ["Against 9 binding energies of H, O and small molecules on Ru, Rh and Ir, derived from measurements, the mean absolute error was 0.33 eV (29% of the mean size) in rev-vdW-DF2, 0.49 (43%) in r²SCAN+rVV10, 0.33 (29%) in optB88-vdW and 0.29 (25%) in RPBE. In rev-vdW-DF2, all of them were too strong. RPBE's error is mostly that of NH₃ and two alkanes, which it binds too weakly or not at all. In rev-vdW-DF2, 7 differences between them of over 0.2 eV (0.61 on average) were 25% off, and 100% had the right sign. So rev-vdW-DF2 missed our pass mark (0.2 eV and 25%, with differences under 50% off and 85% right in sign). Trends between faces are barely tested. No measured case had a halogen, a precursor or a large ligand, or was on Mo or a compound.", "That check is of clean faces. Among spectators only two values were checked, water's binding among O on Ru and CO's barrier to burning among O on Rh (with 0.44 of a layer, against the measured 0.5), and the mean absolute error was 0.18 eV (20% of the mean size) in rev-vdW-DF2, 0.33 (37%) in r²SCAN+rVV10, 0.18 (21%) in optB88-vdW and 0.27 (30%) in RPBE. These are too few for a pass.", "A lower arrangement may exist. A fragment that is no step's reactant has seldom had such a start.", "Of 161 random states and tops on covered faces, a search twice as long from another seed found one lower by over 0.1 eV for 29 (18%), by 1.12 eV at most, and only a higher one for 25. It found one for 1 of the 2 that had none.", "In 14 random cases with no spin in the narrower cells, VASP's r²SCAN+rVV10 gave the saddles' heights over their two ends within 0.008 eV of this program's on average (1.0% of their mean size), and 0.04 eV at worst."], "search": "The learned potential PET-MAD relaxed 112 starts, and then 64 changes to the lowest. The starts brought the free molecule down onto the layer or into a hole in it, or took its poses from the clean face, so a lower form may lie behind a barrier. Some were set aside, as it left the surface (5 starts). Another learned potential relaxed the lowest again. DFT relaxed 5 of the proposed structures.", "reaction": "H2(g) → H2*", "its_energy_eV": {"covered": {"rev-vdW-DF2": -0.06, "r²SCAN+rVV10": -0.05, "optB88-vdW": -0.08, "RPBE": 0.02, "range": "0.10 eV, of values near zero (0.03 eV without RPBE)", "signs": "too near zero to tell"}, "clean": {"rev-vdW-DF2": -0.06, "r²SCAN+rVV10": -0.05, "optB88-vdW": -0.07, "RPBE": 0.01}}, "rise_from_the_clean_face_eV": {"rev-vdW-DF2": -0.01, "r²SCAN+rVV10": 0.0, "optB88-vdW": -0.01, "RPBE": 0.01, "range": "0.02 eV, of values near zero (0.01 eV without RPBE)", "signs": "too near zero to tell"}, "in_rev-vdW-DF2": {"bonded": "it lies clear of the slab", "bonded_on_the_clean_face": "no bond to the slab", "bonds_to_the_slab_Å": "none, and the nearest contact is 3.65 Å", "own_bonds_Å": {"H1–H2": 0.75}, "bader_charge_e": -0.01, "bader_charges_e": {"H1": -0.0, "H2": -0.01}, "work_function_eV": {"the_layer_alone": 4.59, "with_it": 4.59}, "wavenumbers_cm-1": "49i 74 96 113 142 4275", "to_the_nearest_spectators_Å": ["H2–H(l) 2.55", "H1–H(l) 2.71", "H1–H(l) 2.99"], "structure_Å": "H1 0.00 0.00 2.44; H2 0.63 0.41 2.49; H(l) 2.10 1.65 0.82; H(l) -1.33 -1.68 0.79; H(l) -2.11 1.86 1.42"}, "notes_on_the_results": {"doubts": ["H2*, with the layer, moves an atom of the slab by about 1.16 Å, so it doesn't simply lie on the face as that was cut."]}, "run_times": ["a search for a fragment's layers with the learned potential PET-MAD (123 atoms): 3,215 s on 16 vCPUs (AMD EPYC).", "anneals by molecular dynamics, and relaxations with a learned potential, and not DFT (111 atoms): 116 s on one shared H100.", "relaxations with a learned potential, and not DFT, 2 runs (111 to 113 atoms): 1 to 3 s each on one shared H100.", "rev-vdW-DF2 relaxation of a slab in our DFT code, 10 runs (111 to 113 atoms): 50 to 594 s each on 16 vCPUs (AMD EPYC, Intel Xeon).", "rev-vdW-DF2 single point on a slab in our DFT code, with a search for lower electronic states, 6 runs (111 to 113 atoms): 22 to 565 s each on 16 vCPUs (AMD EPYC, Intel Xeon).", "a search for a fragment's poses with the learned potential PET-MAD (89 atoms): 155 s on 16 vCPUs (AMD EPYC).", "a search for a fragment's poses among spectators with the learned potential PET-MAD (113 atoms): 689 s on 16 vCPUs (Intel Xeon).", "r²SCAN+rVV10 single point on a slab in our DFT code, with a search for lower electronic states, 3 runs (111 to 113 atoms): 176 to 293 s each on 16 vCPUs (AMD EPYC, Intel Xeon).", "optB88-vdW single point on a slab in our DFT code, with a search for lower electronic states, 3 runs (111 to 113 atoms): 57 to 91 s each on 16 vCPUs (AMD EPYC, Intel Xeon).", "RPBE single point on a slab in our DFT code, with a search for lower electronic states, 3 runs (111 to 113 atoms): 54 to 145 s each on 16 vCPUs (AMD EPYC, Intel Xeon).", "rev-vdW-DF2 force constants of an adsorbate by finite differences in our DFT code (113 atoms): 239 s on 16 vCPUs (AMD EPYC)."]}